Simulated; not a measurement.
{"material": "amorphous SiO₂/largely crystalline HfO₂ with an oxide layer of 50% Mg and 50% Sr, at 10.9×10¹⁴ cations/cm²", "family": "thinner and thicker dipole layers between amorphous silica and largely crystalline hafnia", "design": {"dopant": "Mg", "codopant": "Sr", "share": 50, "cations": 12}, "added_cations_1e14_per_cm2": {"Mg": 5.44, "Sr": 5.44}, "method": "Learned potentials made this structure. NEP89 quenched the two films, and PET-MAD relaxed them, and then, with every mass set to 25 u, melted the middle of the stack at 5000 K, held it at 3200 K for 4.5 ps, cooled it to 1400 K in 9 ps and then to 100 K, and relaxed it. r²SCAN at 500 eV (PAW, Γ point, dipole correction) then relaxed it for up to 12 steps, towards 0.12 eV/Å. Atoms tagged 0 stayed where the potentials put them, and those tagged 2 moved as one body. The undoped stacks' and crystalline oxides' values were calculated beforehand in the DFT code, with the same PAW files. A threshold shift is the vacuum step of a blank, which is the same stack with a layer of HfO₂, less this stack's. The blank's layer has as many cations as this one. What HSE06 adds to the blank is taken from a blank with eight. No cell was tested for whether bonds still join the silica to the hafnia.", "check_against_measurements": "At this dose the method failed its check. With La, Al and Y, mean shifts from the blank were 0.37 V off, where predicting no shift gives 0.29, though the three came out in the measured order. From the stack with no layer, which wasn't the check's zero, they were 0.20 V off. The measured values were interpolated or scaled from other doses, and the other elements and quantities are unchecked at this one. Measured with Mg alone, in other stacks: −0.2 V (Ritzenthaler et al., ICICDT 2015) and −0.5 V (Sato et al., VLSI Symposium 2008), both at unknown doses. Measured with Sr alone, in other stacks: the most negative of five caps of unknown dose (Kirsch et al., Applied Physics Letters, 2008), whose shifts were 0.25 to 0.6 V in size (Sivasubramani et al., VLSI Symposium 2007).", "limits": "There is no silicon channel, gate metal or fixed charge, and the layer was put at the interface by hand. The potentials have no explicit long-range electrostatics. PET-MAD's energies favour large dipoles more than r²SCAN's do, so it probably exaggerates differences between layers. The slab's free faces can set its gap. The melt's height is fixed by an assumed volume for each oxide, which the added thickness mostly repeats.", "note": "This is one small glass. Its step scatters from glass to glass by 0.6 to 1.2 V, depending on the layer, so only the mean of many is a prediction. A state's shares are as the DFT code divides it among the atoms, and another division would give other shares.", "zero_of_the_shifts": "The blank only adds HfO₂ to HfO₂, which should shift nothing, yet its vacuum step lies 0.41 ± 0.05 V from that of the stack with no layer, for an unknown cause. So the zero of these shifts is unsure by about that much, and those from the blank were mostly more negative than the measured ones.", "threshold_shift_of_all_cells_V": {"mean": -1.234, "standard_error": 0.091, "cells": 128, "mean_from_the_stack_with_no_layer": -0.824}, "r2SCAN": {"vacuum_step_hafnia_less_silica_eV": 1.121, "slab_gap_eV": 3.012, "highest_filled_state_shares": {"O": 0.95, "Si": 0.0, "Hf": 0.05, "Mg": 0.0, "Sr": 0.0}, "lowest_empty_state_shares": {"O": 0.7, "Si": 0.22, "Hf": 0.0, "Mg": 0.06, "Sr": 0.02}, "threshold_shift_V": -2.729, "largest_force_left_eV_per_angstrom": 0.044, "dopants": {"Mg": {"effective_coordination_number": 4.43, "oxygen_bond_angstrom": 2.048, "share_of_its_oxygens_on_Si": 0.48, "share_of_its_oxygens_on_Hf": 0.52}, "Sr": {"effective_coordination_number": 5.71, "oxygen_bond_angstrom": 2.574, "share_of_its_oxygens_on_Si": 0.41, "share_of_its_oxygens_on_Hf": 0.59}}, "Si_O_Si_bridges": 42, "oxygens_on_one_Si": 12, "O_O_bonds": 0}, "structure_from_the_learned_potentials": {"cell_angstrom": [10.5, 10.5, 30.0], "elements": "O Si O O O O Si O O O Si O O O Si O O Si O Si O Si O O O Si O Si Si O Si Si O O O O Si O O O O O Si O O O O O Si Si Si Si O O O O O O O O Si O O Si Si Si O O Si O Si O Hf O O O Hf Hf Hf O O O Hf Hf O O O Hf Hf O O Hf O O O O Hf O O Hf Hf Hf O O O O O O Hf O Hf O O O O O Hf O Hf Hf O Hf O Hf O O O O O O Hf O Hf O O O O O Hf Hf O O O O Mg Sr Sr Mg O Mg O Sr O Mg O Mg O O Sr O Sr Sr O O O Mg O O", "tags": "101011110110010110111010100010111101110000100001001010100100000101101100222222211122122112121111122112221122211121212121212121212211221212111211111111111111111111111111", "positions_angstrom": [[8.429, 10.297, 15.86], [9.276, 6.598, 8.981], [3.276, 10.352, 11.644], [2.996, 5.014, 5.264], [7.161, 8.116, 14.832], [7.287, 10.142, 13.395], [4.344, 3.43, 13.528], [10.21, 3.273, 13.197], [1.563, 6.036, 6.995], [8.546, 6.394, 10.38], [0.238, 1.954, 12.494], [9.256, 2.443, 7.549], [2.486, 1.594, 8.989], [7.571, 1.722, 11.585], [8.118, 1.306, 7.438], [9.701, 0.65, 12.769], [5.36, 8.726, 11.027], [5.619, 5.34, 8.535], [5.374, 0.735, 10.41], [4.397, 9.926, 10.53], [3.211, 5.902, 16.676], [3.418, 9.474, 7.518], [3.721, 5.965, 11.64], [8.483, 7.932, 8.463], [4.226, 1.85, 13.114], [4.455, 5.193, 5.967], [5.246, 6.572, 5.605], [1.819, 4.564, 6.332], [7.135, 9.748, 15.064], [4.248, 5.209, 7.625], [2.931, 8.603, 14.361], [1.564, 2.705, 9.83], [2.433, 3.82, 10.653], [2.885, 4.082, 13.199], [0.328, 7.123, 8.928], [6.408, 6.598, 12.137], [0.776, 6.828, 13.336], [5.857, 5.413, 17.491], [0.644, 3.569, 8.836], [4.739, 2.2, 7.681], [10.146, 8.079, 6.554], [4.772, 8.794, 6.943], [8.198, 0.35, 12.28], [6.522, 4.073, 8.016], [7.016, 1.912, 6.404], [3.622, 9.763, 9.121], [6.17, 6.789, 8.063], [7.836, 9.984, 10.865], [5.922, 2.996, 6.925], [5.887, 7.631, 6.69], [6.955, 0.855, 10.322], [8.675, 8.676, 7.037], [4.317, 7.907, 14.07], [8.685, 10.321, 7.086], [0.565, 1.977, 10.893], [0.257, 4.085, 6.229], [2.465, 3.141, 6.853], [1.164, 5.8, 12.085], [2.119, 8.528, 7.372], [7.323, 1.287, 8.852], [10.026, 3.853, 7.682], [3.101, 0.407, 6.785], [5.366, 3.873, 5.665], [5.282, 5.548, 11.664], [0.922, 7.451, 7.434], [3.069, 0.743, 12.969], [1.596, 1.389, 13.189], [9.201, 5.213, 8.082], [2.49, 4.918, 11.866], [5.607, 5.243, 10.106], [3.167, 1.871, 7.533], [7.318, 8.254, 6.2], [9.72, 2.238, 23.206], [8.365, 9.242, 24.667], [3.115, 5.738, 24.676], [8.365, 5.738, 24.668], [9.733, 5.737, 23.199], [7.064, 3.986, 24.305], [9.733, 9.239, 23.198], [7.25, 9.136, 20.672], [2.47, 8.516, 15.908], [1.822, 9.069, 20.875], [1.818, 7.488, 24.306], [7.07, 7.489, 24.298], [1.461, 2.972, 19.789], [8.307, 0.502, 22.716], [5.915, 2.24, 24.734], [0.727, 3.214, 17.915], [5.783, 9.346, 19.449], [3.057, 3.98, 22.725], [4.72, 3.583, 15.051], [1.81, 0.49, 24.313], [10.108, 8.022, 16.291], [9.372, 0.023, 18.706], [9.595, 5.659, 21.15], [7.488, 6.006, 19.836], [1.419, 6.865, 16.786], [0.663, 2.238, 24.736], [5.586, 3.986, 22.921], [5.339, 2.279, 19.419], [2.753, 4.13, 20.66], [4.481, 5.738, 23.204], [0.337, 3.986, 22.923], [5.925, 5.743, 24.726], [1.643, 0.235, 18.918], [9.246, 2.203, 21.065], [3.069, 7.49, 22.722], [5.585, 0.492, 22.922], [4.469, 2.24, 23.213], [1.852, 5.826, 20.481], [0.427, 9.128, 19.379], [4.346, 5.751, 21.112], [5.926, 9.237, 24.728], [6.719, 8.792, 17.813], [5.596, 7.49, 22.91], [4.298, 9.313, 21.035], [7.064, 0.491, 24.305], [6.847, 0.929, 19.48], [4.48, 9.24, 23.206], [8.484, 0.348, 20.56], [3.106, 2.241, 24.694], [2.987, 7.432, 20.485], [8.308, 3.979, 22.717], [8.552, 4.11, 20.547], [0.674, 5.742, 24.73], [10.342, 2.334, 16.32], [3.114, 9.241, 24.678], [3.982, 2.166, 20.994], [0.337, 0.493, 22.922], [3.056, 0.502, 22.727], [5.632, 5.619, 19.484], [6.548, 3.695, 20.135], [1.812, 3.985, 24.312], [8.357, 2.24, 24.685], [5.449, 4.179, 12.546], [0.348, 7.489, 22.913], [9.473, 7.787, 18.88], [8.32, 7.49, 22.712], [2.91, 0.302, 20.484], [4.193, 4.183, 16.919], [4.355, 0.382, 18.989], [0.673, 9.236, 24.729], [4.697, 7.502, 19.194], [9.759, 9.332, 21.086], [7.126, 7.796, 10.465], [8.6, 5.779, 17.599], [0.302, 10.455, 15.468], [5.89, 8.236, 13.084], [1.815, 7.753, 18.596], [8.956, 7.181, 14.886], [4.107, 4.106, 19.088], [8.54, 5.063, 12.556], [5.494, 2.51, 17.461], [8.643, 8.999, 17.55], [1.011, 6.036, 14.732], [10.404, 4.229, 15.134], [1.719, 8.181, 13.354], [9.211, 3.627, 18.674], [8.015, 1.842, 17.286], [9.738, 7.222, 13.116], [5.099, 7.551, 16.47], [3.9, 0.836, 16.588], [3.063, 10.264, 14.267], [5.734, 10.277, 15.547], [8.726, 5.26, 15.1], [8.571, 7.466, 20.674], [0.521, 5.057, 17.174], [2.584, 2.946, 17.043]]}, "structure_after_r2SCAN": {"cell_angstrom": [10.5, 10.5, 30.0], "elements": "O Si O O O O Si O O O Si O O O Si O O Si O Si O Si O O O Si O Si Si O Si Si O O O O Si O O O O O Si O O O O O Si Si Si Si O O O O O O O O Si O O Si Si Si O O Si O Si O Hf O O O Hf Hf Hf O O O Hf Hf O O O Hf Hf O O Hf O O O O Hf O O Hf Hf Hf O O O O O O Hf O Hf O O O O O Hf O Hf Hf O Hf O Hf O O O O O O Hf O Hf O O O O O Hf Hf O O O O Mg Sr Sr Mg O Mg O Sr O Mg O Mg O O Sr O Sr Sr O O O Mg O O", "tags": "101011110110010110111010100010111101110000100001001010100100000101101100222222211122122112121111122112221122211121212121212121212211221212111211111111111111111111111111", "positions_angstrom": [[8.347, 9.998, 15.873], [9.276, 6.598, 8.981], [3.272, 10.254, 11.64], [2.996, 5.014, 5.264], [7.119, 7.896, 14.679], [7.231, 10.082, 13.429], [4.347, 3.306, 13.498], [10.192, 3.142, 13.143], [1.563, 6.036, 6.995], [8.538, 6.369, 10.367], [0.222, 1.819, 12.46], [9.256, 2.443, 7.549], [2.486, 1.594, 8.989], [7.546, 1.665, 11.605], [8.118, 1.306, 7.438], [9.669, 0.532, 12.733], [5.352, 8.654, 11.013], [5.619, 5.34, 8.535], [5.373, 0.677, 10.386], [4.4, 9.869, 10.536], [3.187, 5.508, 16.638], [3.418, 9.474, 7.518], [3.697, 5.879, 11.624], [8.483, 7.932, 8.463], [4.196, 1.718, 13.131], [4.455, 5.193, 5.967], [5.246, 6.572, 5.605], [1.819, 4.564, 6.332], [7.052, 9.491, 15.066], [4.248, 5.209, 7.625], [2.876, 8.398, 14.338], [1.538, 2.665, 9.834], [2.433, 3.738, 10.654], [2.886, 3.974, 13.193], [0.328, 7.123, 8.928], [6.377, 6.496, 12.124], [0.717, 6.674, 13.296], [5.876, 4.953, 17.442], [0.644, 3.569, 8.836], [4.739, 2.2, 7.681], [10.146, 8.079, 6.554], [4.772, 8.794, 6.943], [8.138, 0.274, 12.313], [6.522, 4.073, 8.016], [7.016, 1.912, 6.404], [3.622, 9.763, 9.121], [6.17, 6.789, 8.063], [7.804, 9.932, 10.866], [5.922, 2.996, 6.925], [5.887, 7.631, 6.69], [6.951, 0.814, 10.324], [8.675, 8.676, 7.037], [4.212, 7.632, 13.998], [8.685, 10.321, 7.086], [0.527, 1.891, 10.848], [0.257, 4.085, 6.229], [2.465, 3.141, 6.853], [1.142, 5.692, 12.023], [2.119, 8.528, 7.372], [7.323, 1.287, 8.852], [10.026, 3.853, 7.682], [3.101, 0.407, 6.785], [5.366, 3.873, 5.665], [5.249, 5.453, 11.651], [0.922, 7.451, 7.434], [3.048, 0.599, 12.993], [1.573, 1.243, 13.144], [9.201, 5.213, 8.082], [2.481, 4.824, 11.875], [5.586, 5.197, 10.088], [3.167, 1.871, 7.533], [7.318, 8.254, 6.2], [9.799, 1.716, 23.157], [8.444, 8.72, 24.618], [3.193, 5.216, 24.628], [8.444, 5.215, 24.619], [9.812, 5.214, 23.15], [7.142, 3.463, 24.257], [9.812, 8.717, 23.149], [7.34, 8.631, 20.598], [2.465, 8.264, 15.895], [1.9, 8.573, 20.839], [1.897, 6.965, 24.258], [7.149, 6.966, 24.249], [1.47, 2.61, 19.636], [8.385, -0.02, 22.667], [5.994, 1.718, 24.686], [0.708, 2.887, 17.796], [5.872, 8.826, 19.392], [3.136, 3.458, 22.676], [4.831, 3.51, 14.976], [1.889, -0.032, 24.265], [10.115, 7.764, 16.223], [9.47, -0.411, 18.664], [9.667, 5.146, 21.088], [7.533, 5.535, 19.805], [1.438, 6.531, 16.735], [0.742, 1.716, 24.687], [5.664, 3.463, 22.873], [5.366, 1.784, 19.354], [2.781, 3.65, 20.61], [4.56, 5.216, 23.155], [0.416, 3.463, 22.874], [6.004, 5.221, 24.677], [1.774, -0.223, 18.892], [9.311, 1.71, 20.997], [3.148, 6.968, 22.673], [5.663, -0.03, 22.873], [4.547, 1.717, 23.164], [1.918, 5.364, 20.423], [0.511, 8.689, 19.336], [4.406, 5.238, 21.057], [6.005, 8.714, 24.679], [6.796, 8.249, 17.733], [5.674, 6.967, 22.861], [4.4, 8.781, 20.991], [7.142, -0.031, 24.256], [6.914, 0.448, 19.419], [4.559, 8.718, 23.157], [8.547, -0.138, 20.515], [3.185, 1.719, 24.646], [3.069, 6.941, 20.451], [8.386, 3.457, 22.668], [8.608, 3.617, 20.507], [0.752, 5.219, 24.681], [10.294, 1.998, 16.224], [3.193, 8.719, 24.629], [4.018, 1.668, 20.925], [0.416, -0.03, 22.874], [3.134, -0.02, 22.678], [5.686, 5.115, 19.443], [6.615, 3.191, 20.009], [1.891, 3.463, 24.264], [8.436, 1.718, 24.636], [5.418, 4.041, 12.456], [0.426, 6.966, 22.864], [9.566, 7.332, 18.81], [8.399, 6.968, 22.664], [3.019, -0.226, 20.48], [4.19, 3.761, 16.882], [4.452, -0.144, 18.979], [0.752, 8.713, 24.68], [4.763, 7.005, 19.134], [9.839, 8.85, 21.027], [7.141, 7.752, 10.574], [8.573, 5.419, 17.561], [0.213, 10.156, 15.407], [5.787, 8.098, 13.095], [1.895, 7.326, 18.532], [8.908, 6.974, 14.855], [4.131, 3.618, 19.034], [8.451, 4.883, 12.578], [5.41, 2.016, 17.384], [8.702, 8.613, 17.536], [1.004, 5.832, 14.644], [10.384, 4.021, 15.068], [1.616, 8.058, 13.352], [9.245, 3.239, 18.591], [8.01, 1.5, 17.299], [9.677, 7.044, 13.079], [5.099, 7.103, 16.404], [3.692, 0.297, 16.731], [3.026, 10.065, 14.244], [5.606, 9.89, 15.541], [8.694, 5.044, 15.001], [8.672, 6.967, 20.628], [0.482, 4.724, 17.024], [2.559, 2.551, 16.892]]}, "run_times": ["melt and quench of 2 cells with the learned potential PET-MAD, 64 runs (168 atoms): 3,238 to 5,884 s each on 4 vCPUs (AMD EPYC, Intel Xeon).", "r²SCAN relaxation, 128 runs (168 atoms): 125 to 979 s each on 16 vCPUs (AMD EPYC, Intel Xeon).", "HSE06 single point, 4 runs (168 atoms): 448 to 914 s each on 16 vCPUs (AMD EPYC, Intel Xeon)."]}